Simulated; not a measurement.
{"formula": "Mg3TeO6", "space_group": "R3", "property": "point defect", "of": {"defect": "F on O's site", "site": ["O", "9b", 0.0451, 0.372, 0.2761]}, "method": {"name": "r²SCAN supercell at one k-point, searched from several starting structures in PBEsol, relaxed in VASP, given its energies by single points in our DFT code, corrected for its size, and set against HSE06's band edges", "program": "VASP 6.6.1 for the supercells' structures, with our DFT code for their energies, our DFT code for the band edges and the permittivity, and pydefect 0.10.1 for the correction", "known_error": "Twenty donors' levels were 0.15 eV from measured ones on average, but the seven deeper than 0.1 eV were 0.4 off and the worst 1.4; formation energies were 0.5 eV off for Schottky and Frenkel pairs, nearly all in halides, and a like calculation of neutral oxygen vacancies was 0.8 eV off. All those tests but the oxygen vacancies' had VASP's energies for the supercells, and not our DFT code's. The cells weren't relaxed again in our DFT code, which would usually change the energies only slightly. A capture's relaxation and emission peak are more sensitive to that."}, "notes": ["Charges from +1 to −1 were calculated, in a supercell of 80 atoms whose images lie 10.3 Å apart. There, at one mean-value k-point, away from Γ, VASP relaxed twelve defect structures with PBEsol, and then, with r²SCAN, the best at each charge that the defect held. A relaxation stops, often at its first step in the second functional, once it is predicted to gain under 4 meV more in the first or 8 meV in the second, and that gain is counted. One that runs out of steps may have up to 50 meV left. The size correction (after Kumagai and Oba) uses a static permittivity of 8.3 to 10.4 by axis. Of two sites it is on the one that is lowest at a charge of +1, by 0.33 eV in PBEsol. Its other charges were started only there, and on another site its levels may differ.", "The remaining notes are on the crystal's structure and ground state.", "The gap in r²SCAN is typically 20 to 30% too narrow, by our tests."], "caution": "Some of these results are doubtful; see the notes after them.", "structure": {"cell": {"a": 5.146, "c": 13.839}, "sites": [["Mg", "3a", 0, 0, 0], ["Mg", "3a", 0, 0, 0.2104], ["Mg", "3a", 0, 0, 0.4938], ["Te", "3a", 0, 0, 0.6991], ["O", "9b", 0.0352, 0.6983, 0.7698], ["O", "9b", 0.0451, 0.372, 0.2761]], "relaxed_in": "r²SCAN", "starting_structure": "a calculated one from the Open Quantum Materials Database"}, "values": {"host_band_gap_eV": 5.04, "stable_charges": [1, 0, -1], "transition_levels": [{"charges": "+1/0", "above_valence_band_eV": 3.87, "below_conduction_band_eV": 1.16}, {"charges": "0/-1", "above_valence_band_eV": 4.17, "below_conduction_band_eV": 0.86}], "formation_energy_with_fermi_level_at_valence_band_top_eV": {"+1": -2.07, "0": 1.8, "-1": 5.98}, "formation_energy_with_fermi_level_in_mid_gap_eV": 0.45, "growth_for_these_energies": {"favours_the_defect": "most", "chemical_potentials_from_elements_at_0_K_eV": {"F": -3.66, "O": -1.78}, "in_equilibrium_with": ["elemental Te", "solid MgF₂ from the Materials Project"]}, "unpaired_electrons": {"+1": 0, "0": 1, "-1": 0}, "capture_of_a_carrier": {"charge_before": 0, "captures": "hole", "zero_phonon_line_eV": 3.87, "relaxation_energy_eV": 1.57, "mean_phonon_energy_meV": 66, "huang_rhys_factor": 23.6, "classical_barrier_to_nonradiative_capture_eV": 0.85, "emission_peak_if_radiative_eV": 2.31, "emission_width_at_300_K_eV": 0.82}}, "ground_state": {"method": "r²SCAN", "program": "our DFT code", "energy_above_hull_meV_per_atom": 10, "magnetic_order": "none"}, "notes_on_the_results": {"notes": ["Aligned by the mean electrostatic potential, HSE06's valence-band top lies 0.87 eV below r²SCAN's, and its conduction-band bottom 0.28 eV above r²SCAN's, whose gap is 3.89 eV with the supercell's settings. These values leave out spin–orbit coupling, which hardly changes the ground state's gap. Unless it is said below, a deep level stays put while those edges move, so its depth changes by that edge's shift.", "The formation energies and levels are from single points in our DFT code with r²SCAN, at the same k-point, on the structures that VASP relaxed: the perfect cell's and the defect's at charges of +1, 0 and −1. The elements' energies are our DFT code's too, as the chemical potentials are. The structures, the spins, the orbitals that decide which states count and the relaxation that follows a capture are VASP's. So are r²SCAN's own gap and band edges above, and the energy by which the perfect crystal traps a carrier, which therefore compares only roughly with the energies here.", "At a charge of +1, it has 3 Mg at 2.06 to 2.33 Å and 1 Te at 2.21 Å, where O had 1 Te at 1.95 Å and 3 Mg at 2.02 to 2.19 Å. At a charge of 0, with one unpaired electron and 87% of the atoms' spin on one Te and four O, it has 3 Mg at 1.97 to 2.22 Å, where O had 1 Te at 1.95 Å and 3 Mg at 2.02 to 2.19 Å (of which 1 Te is now 2.46 Å away), and lies 0.4 Å off the site. At a charge of −1, it has 3 Mg at 1.94 to 2.20 Å, where O had 1 Te at 1.95 Å and 3 Mg at 2.02 to 2.19 Å (of which 1 Te is now 2.56 Å away), and lies 0.5 Å off the site.", "At a charge of 0 the defect can capture a hole from the valence-band top, which frees 3.87 eV. The atoms then move, by 2.0 amu^½ Å in mass-weighted distance, and give 1.57 eV to phonons, so the emission peaks at 2.31 eV. Of that relaxation, 0.39 eV is the correction for the cell's size, mostly for the ions' polarisation beyond it. The motion and its forces are only those within the cell. By the forces that set off that motion, the phonons' mean energy is 66 meV, and so the Huang–Rhys factor is 24. That makes the band 0.76 eV wide at half its height in the cold, and 0.82 eV at 300 K. The two states' parabolas cross 0.85 eV up, which is the classical barrier to capture without light. Any error in HSE06's gap passes into these energies. Stiff modes rule the phonons' mean energy, so the Huang–Rhys factor is a lower bound. The hole is taken from its band's edge, though by this method it first traps itself in this crystal, by 0.99 eV, which would lower the zero-phonon line by as much. In our tests in GaN, this method's emission peaks were 0.15 to 0.9 eV too low.", "F₂ and O₂ are taken as no richer than at 1000 K and 1 bar, and all else is at 0 K. With the Fermi level less than 2.07 eV above the valence-band top its energy is below zero, so it would form until it had pushed the Fermi level back.", "Only the nearest neighbours are listed, so longer bonds may be left out. HSE06 often makes so wide a gap too narrow, by a few tenths of an eV or, in the widest, by over 2 eV, so levels may lie further from one edge or both than is given, and one just inside the true gap may be missed. The edges' error also passes into the formation energies of charged states, and of those with a shallow or localised carrier.", "The remaining notes are on the crystal's structure and ground state.", "The crystal lies 10 meV per atom above another structure of this formula, one from the Materials Project in space group R-3."]}, "run_times": {"this_property": ["Our DFT code, r²SCAN single point (10 atoms, 98 k-points): 8 s on 4 vCPUs (Intel Xeon).", "Our DFT code, HSE06 single point with band energies (10 atoms, 4×4×4 k-mesh, bands at 2 k-points): 26 s on 16 vCPUs (Intel Xeon).", "Our DFT code, r²SCAN single point with band energies (10 atoms, 6×6×6 k-mesh, bands at 4 k-points): 10 s on 4 vCPUs (Intel Xeon).", "Our DFT code, r²SCAN DFPT Γ-point phonons, permittivity and Born charges with their ground state (10 atoms, 98 k-points, further k-points of its own for the field's response): 26 s on 16 vCPUs (Intel Xeon).", "pydefect, finite-size charge corrections, 13 runs: 2 to 3 s each on 4 vCPUs (AMD EPYC), summing to 27 s.", "Our DFT code, r²SCAN single point, 4 runs (80 atoms, 1 k-point): from 18 s (charged cell) to 41 s (spin-polarised) on 4 vCPUs (Intel Xeon), summing to 1.7 min.", "Its runs, timed or not, include those on the perfect crystal, and any on an element, but not those behind its hull of competing phases."]}}